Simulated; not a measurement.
{"formula": "V4Si2CN", "space_group": "P-3m1", "property": "optical response and colour of a metal", "method": {"name": "r²SCAN", "program": "dft", "known_error": "In our tests on 21 metals, its reflectance near 633 nm missed the measured one by 4 percentage points in the median, but by 19 to 28 in copper, TiN and AuAl₂, and in an earlier test by 38 in VN."}, "notes": ["The spectrum is that of independent particles, without local fields or spin–orbit coupling. The free electrons' damping isn't calculated, but taken as 0.1 eV. The transitions between bands are smeared by 0.1 eV, and their lifetimes, which would smooth peaks and dips, are left out.", "A reflectance is a flat surface's at normal incidence, and the colour is that of its mirror reflection in daylight. They and ε are means over polarisations. The film is free-standing and has that mean ε, and the sunlight is AM1.5G. The sphere is far smaller than the wavelength, and a value for a range is a mean over photon energy.", "The lowest plasmon is taken as the first energy at which ε₁ rises through zero with an ε₂ under 2, or under 5 if that zero is sharp. The strongest peak of energy loss can lie far higher. Over 8 eV ε₁ often grazes zero, so the plasmon can be many eV wide, and another zero could have counted. Its energy hasn't been tested against measurement."], "values": {"unscreened_plasma_energy_of_free_electrons_eV": 3.97, "least_unscreened_plasma_energy_over_polarisations_eV": 2.63, "polarisation_of_plasmon_and_onset": "across c", "lowest_plasmon_eV": 18.73, "interband_onset_eV": null, "reflectance_percent": {"450 nm": 45, "550 nm": 51, "633 nm": 53, "650 nm": 55}, "permittivity_at_633_nm": {"ε1": -1.6, "ε2": 19}, "interband_ε2": {"0.5 eV": 63, "0.75 eV": 40, "1 eV": 49, "1.25 eV": 46, "1.5 eV": 28, "2 eV": 19, "3 eV": 14, "5 eV": 13}, "plasmonic_quality_−ε1/ε2_at_633_nm": 0.09, "colour_CIELAB": {"L*": 77, "a*": 0, "b*": 6, "C*": 6}, "sunlight_absorbed_by_an_opaque_piece_percent": 41, "daylight_through_a_10_nm_film_percent": 27, "width_of_hyperbolic_range_eV": 0.0, "absorption_of_a_small_sphere_in_water_um2_per_um3": {"400 to 700 nm": 16, "700 to 1350 nm": 4.2}, "mean_interband_ε2_from_800_to_2500_nm": 43}, "structure": {"cell": {"a": 2.933, "c": 11.931}, "sites": [["V", "2d", "1/3", "2/3", 0.0934], ["V", "2d", "1/3", "2/3", 0.4097], ["Si", "2d", "1/3", "2/3", 0.7487], ["C", "1a", 0, 0, 0], ["N", "1b", 0, 0, 0.5]], "relaxed_in": "r²SCAN", "starting_structure": "a calculated one from the Open Quantum Materials Database"}, "ground_state": {"method": "r²SCAN", "program": "dft", "energy_above_hull_meV_per_atom": 121, "magnetic_order": "none"}, "notes_on_the_results": {"notes": ["The free electrons' plasma energy is 3.97 eV (4.5 across c and 2.6 along c). The plasmon is given for light polarised across c, where the crystal conducts best. That polarisation's ε₁ first rises through zero at 0.84 eV, but with an ε₂ of 38 that is too damped to count as a plasmon. The lowest zero that is sharp, or has little loss, is the plasmon at 18.73 eV.", "Up to 8 eV, the mean ε₂ of the transitions between bands has local peaks of 51 at 1.1 eV and 15 at 5.6 eV. For light polarised across c, the ε₂ of the transitions between bands is already over 1 at 0.3 eV, the lowest energy that is looked at, so no onset is given. A clear window, in which it stays under 1 just above the plasmon, is looked for only where the plasmon lies under 5 eV.", "At 633 nm, by axis, ε is −1.8 + 13i across c and −1.3 + 31i along c. Depending on the polarisation, it reflects 49% across c and 61% along c, a contrast of 12 points.", "The absorption of a small sphere of it in water has no strong, clear peak between 0.5 and 5 eV, but rises to 36 μm² per μm³ by 5 eV. The sphere's plasmon needs ε₁ near −3.5 and a small ε₂.", "From 2.01 eV to 2.77 eV, ε₁ is negative for one polarisation and positive for another, and that is the widest of several such stretches. But to count as hyperbolic it has to be larger in size than ε₂ in both, and no such range is 0.05 eV wide. Within that stretch it comes nearest at 2.50 eV, where ε is 4.0 + 14i across c and −3.8 + 14i along c."]}, "run_times": {"this_property": ["r²SCAN single point with independent-particle optics (8 atoms, 900 k-points, 87 bands, k·p interpolation between the k-points): 38 s on 4 vCPUs (AMD EPYC)."]}}